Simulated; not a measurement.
{"formula": "AmTa2O7", "space_group": "C2/m", "property": "refractive index and optical absorption", "method": {"name": "r²SCAN by independent particles, moved to HSE06's gap, without excitons, local fields, phonons or spin–orbit coupling", "program": "dft", "known_error": "We have no test on magnets, and in our tests on 54 other crystals with direct gaps over 1.2 eV, it missed the refractive index measured below the gap by 3% on average."}, "notes": ["Spin–orbit coupling, which is left out, splits a partly filled f shell, and may change the gap and this spectrum markedly.", "The onsets share the error of HSE06's gap. We have no test on such magnets, and in our tests on four magnetic dioxides of actinides HSE06 missed the measured gap by 0.3 eV on average.", "Coordinates of k are in the reciprocal axes of the conventional cell.", "The remaining notes are on the crystal's structure and ground state.", "Nearly all the compounds of Am from which the hull is built are copies of like elements' compounds, so a missing competing phase is likelier than usual.", "A partly filled 5f shell has several states in r²SCAN, and a calculation can end in one that is up to 0.1 eV per atom above the lowest, with another gap and another ranking of the magnetic orders. In our tests against measurement, r²SCAN bound trivalent americium too weakly, by about 0.8 eV for each Am atom, and tetravalent by 0.4. So it can make americium divalent where it really isn't.", "r²SCAN puts the filled 5f levels of americium too high and the empty ones too low, so the real gap may be much wider than r²SCAN's, as it was by 1.5 to 2 eV in our tests of three dioxides.", "r²SCAN can choose the wrong magnetic order, or give one to a crystal that really has none."], "caution": "Some of these results are doubtful; see the notes after them.", "values": {"refractive_index_at_long_wavelengths": 2.33, "electronic_permittivity": 5.45, "refractive_index_at_589_nm": 2.68, "refractive_index_at_589_nm_by_polarisation": {"at 48° from c": 2.39, "at 41° from a": 2.7, "along b": 2.93}, "birefringence_at_long_wavelengths": 0.303, "birefringence_at_589_nm": 0.534, "abbe_number": null, "onset_of_direct_absorption_at_1_per_μm_eV": 1.99, "onset_above_band_gap_eV": 0.28, "onset_of_direct_absorption_at_10_per_μm_eV": 2.74, "direct_absorption_at_589_nm_per_μm": 4.6, "efficiency_of_an_ideal_solar_cell_0.5_μm_thick_by_direct_absorption_percent": 18.7}, "structure": {"cell": {"a": 15.692, "b": 3.809, "c": 8.177, "beta": 96.82}, "sites": [["Am", "4i", 0.1935, 0, 0.1711], ["Ta", "4i", 0.3927, 0, 0.524], ["Ta", "4i", 0.4286, 0, 0.1286], ["O", "4i", 0.0918, 0, 0.8911], ["O", "4i", 0.1077, 0, 0.4233], ["O", "4i", 0.3005, 0, 0.6671], ["O", "4i", 0.3035, 0, 0.9888], ["O", "4i", 0.3331, 0, 0.3068], ["O", "4i", 0.4446, 0, 0.8869], ["O", "4i", 0.4851, 0, 0.3599]], "relaxed_in": "r²SCAN", "starting_structure": "a guess, made by putting other elements into another crystal's structure, with its cell estimated from like compounds, by learned potentials and a fit to DFT's volumes"}, "ground_state": {"method": "r²SCAN", "program": "dft", "energy_above_hull_meV_per_atom": 22, "magnetic_order": "ferromagnetic", "kind_of_order_is_decided_in_this_method": false}, "notes_on_the_results": {"notes": ["Every transition is moved up by 1.53 eV, which makes the least direct gap 1.99 eV, as in HSE06. The band gap in HSE06 is 1.71 eV, and without phonons nothing is absorbed between the two.", "The transition across r²SCAN's least direct gap, at a point near k = (0, 0.51, 0.02), is weak: its Kane energy 2|p|²/m is 0.01 eV, as a mean over polarisations. No transition at that point up to 3.0 eV higher has a mean Kane energy of 1 eV.", "Some polarisation reaches 1 per μm at 1.99 eV, and at 2.08 eV all of them do, a spread of 0.10 eV. The first polarisation lies at 18° from c and the last along b, 90° apart.", "Up to 9 eV, the mean ε₂, smoothed by 0.1 eV, has peaks of 2.2 at 3.2 eV and 5.8 at 7.5 eV.", "Light of 589 nm lies above the direct gap, so the index there is the real part of a complex one, which we haven't tested and which can change fast with the wavelength. The mean index doesn't rise from 656 nm to 486, where it is 2.54 and 2.51, so it has no Abbe number.", "Sunlight (AM1.5G) offers 22.1 mA/cm² above the band gap of 1.71 eV, of which a film 500 nm thick on a mirror, with no reflection at its front, absorbs 14.5 by direct transitions. With only the radiative loss of a perfect absorber with that gap, a film's efficiency would be 18.7%. That is as uncertain as the absorption near the edge.", "The shift exceeds the gap that it corrects, so the strength of the absorption near the edge is uncertain. Where that absorption is strong, the index is uncertain too, even at long wavelengths. In a magnet one shift for all transitions is crude, and those within an ion's own shell, which colour many such crystals, are missing. With Am, spin–orbit coupling could lower the edge by anything from almost nothing to about 1.2 eV, and no value from this spectrum is corrected for that. If p, d or f levels of Am form a band edge, spin–orbit coupling mixes them, which can brighten a weak or forbidden transition, though not one that parity forbids, and can shrink the spread between polarisations. r²SCAN misplaces the f levels of Am, so the transitions from or to them are unreliable.", "The remaining notes are on the crystal's structure and ground state.", "The ground state's moments on americium are the spins alone, without the orbital moments that spin–orbit coupling brings. The real moments on americium, and their order, may be quite different, or they may vanish.", "The magnetic order is undecided, since the lowest states are too close to rank with confidence."]}, "run_times": {"this_property": ["HSE06 single point with band energies, 2 runs (20 atoms, 36 k-points, bands at 6 k-points, spin-polarised): 7.7 to 8.2 min each on 16 vCPUs (Intel Xeon).", "PBEsol+U single point, 2 runs (20 atoms, 10 k-points, spin-polarised): 22 to 44 s each on 4 vCPUs (Intel Xeon).", "PBEsol+U search for the lowest filling of the orbitals (20 atoms, 10 k-points, spin-polarised, light settings): 2.1 min on 4 vCPUs (Intel Xeon).", "r²SCAN single point with independent-particle optics, 2 runs (20 atoms, 160 k-points, spin-polarised): 2.2 min (1 k-point for the optics, 68 empty bands) and 16 min (99 empty bands, k·p interpolation between the k-points) on 16 vCPUs (Intel Xeon).", "Together these used 9.3 vCPU-hours."]}}